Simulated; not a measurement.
{"formula": "Ba4CaTi5O15", "space_group": "P4/mmm", "property": "band gap", "method": {"name": "HSE06, without phonons or spin–orbit coupling, but for the values that name the coupling", "program": "dft", "known_error": "In our tests on 25 oxides of early transition metals to which it gave 2 to 4 eV, HSE06 missed the measured gap, mostly an edge of absorption, by 0.4 eV on average, and was usually too wide."}, "notes": ["Whether the gap is direct is left open, since the calculated cell is nearly 5 copies of a smaller one, whose bands it folds together."], "values": {"band_gap_eV": 3.2, "gap_type": null, "least_direct_gap_eV": null, "band_gap_with_spin_orbit_eV": 3.19}, "structure": {"cell": {"a": 3.967, "c": 19.827}, "sites": [["Ba", "2g", 0, 0, 0.196], ["Ba", "2g", 0, 0, 0.3988], ["Ca", "1a", 0, 0, 0], ["Ti", "1d", 0.5, 0.5, 0.5], ["Ti", "2h", 0.5, 0.5, 0.095], ["Ti", "2h", 0.5, 0.5, 0.2975], ["O", "1c", 0.5, 0.5, 0], ["O", "2e", 0, 0.5, 0.5], ["O", "2h", 0.5, 0.5, 0.1966], ["O", "2h", 0.5, 0.5, 0.3988], ["O", "4i", 0, 0.5, 0.0925], ["O", "4i", 0, 0.5, 0.2974]], "relaxed_in": "r²SCAN", "starting_structure": "a calculated one from the Materials Project"}, "ground_state": {"method": "r²SCAN", "program": "dft", "energy_above_hull_meV_per_atom": 22, "band_gap_eV": 2.16, "magnetic_order": "none"}, "notes_on_the_results": {"notes": ["The gap with spin–orbit coupling is HSE06's, less the 0.01 eV that the coupling takes from the gap in r²SCAN on this structure."]}, "run_times": {"this_property": ["HSE06 single point with band energies (25 atoms, 36 k-points, bands at 3 k-points): 33 s on 16 vCPUs (AMD EPYC).", "r²SCAN+SOC single point with band energies (25 atoms, 32 k-points, with a search for the band edges over many further k-points): 24 s on 16 vCPUs (AMD EPYC).", "Together these used 15 vCPU-minutes.", "Of these, the runs added for a study of the band edges with spin–orbit coupling (methods run: r²SCAN+SOC) used 6.4 vCPU-minutes.", "A calculation may also rest on runs that weren't added for it."]}}